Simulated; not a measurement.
{"formula": "AgSnO(AsO4)", "space_group": "C2/c", "property": "lattice thermal conductivity", "of": {"temperature_K": 300}, "method": {"name": "the phonons' Boltzmann equation with three-phonon, four-phonon and isotope scattering, and wave-like tunnelling between branches, on forces from r²SCAN", "program": "The DFT code, phono3py 4.13 and FourPhonon 1.3, with our own scripts for the force constants", "known_error": "In our test of r²SCAN near 300 K on 44 crystals that are bonded in three dimensions, it lay typically 13% above single crystals' measured values and 50% above polycrystals', and one in ten was off by a factor of 2."}, "notes": ["The crystal is taken as perfectly ordered, and any mixing of its elements on one kind of site, as in a solid solution, would usually lower the conductivity, and greatly if their masses differ widely.", "The conductivity is a mean over directions, for the perfect lattice as it is at 0 K, whether or not that survives to this temperature.", "The force constants were fitted to the forces in 86 randomly displaced supercells, with Born charges found by perturbation theory with r²SCAN.", "The strongest bonds set the cubic forces' share, which says little of a loosely held atom.", "The carriers' medians are weighted by the heat that each mode carries, and that of the free path needn't be the product of the other two. These medians follow whichever modes still carry the heat, so more scattering can raise them.", "Branches are counted from the lowest at each wavevector.", "The phonons' mesh has 490 wavevectors, and a listed mode's share of the heat is that of all its equivalent wavevectors together. The modes nearest Γ also stand for the longer waves that the mesh misses, so their shares, and those of the lowest frequencies, depend on the mesh. The four-phonon rates are sampled at random, so the lifetime and share of a mode that is scattered mostly that way can be far off.", "Tunnelling between branches is in the conductivity, and is left out of the shares of the heat and of the medians.", "Wavevectors q are in the reciprocal axes of the conventional cell.", "The values leave out spin–orbit coupling.", "The remaining notes are on the crystal's structure and ground state.", "r²SCAN puts Cu's and Ag's filled d levels too high, so such a compound's gap is typically 0.8 to 1.5 eV too narrow, and can close."], "values": {"conductivity_W_per_m_K": 2.1, "conductivity_by_axis_W_per_m_K": {"a": 2.1, "b": 1.7, "c": 2.1}, "principal_conductivities_W_per_m_K": [1.7, 1.9, 2.5], "isotopically_pure_conductivity_W_per_m_K": 2.1, "conductivity_in_100_nm_grains_W_per_m_K": 1.7, "conductivity_by_axis_within_one_100_nm_grain_W_per_m_K": {"a": 1.8, "b": 1.6, "c": 1.8}, "frequency_below_which_heat_is_carried_in_100_nm_grains_cm-1": {"50%": 74, "90%": 284}, "percent_of_heat_by_the_lowest_three_branches_in_100_nm_grains": 41, "lattice_thermal_diffusivity_mm2_per_s": 0.86, "isochoric_heat_capacity_MJ_per_m3_K": 2.4, "heat_carriers": {"median_free_path_nm": 5.8, "median_speed_km_per_s": 2.0, "median_lifetime_ps": 3.4, "percent_of_heat_capacity_that_carries_half_the_heat": 1.9}, "frequency_below_which_heat_is_carried_cm-1": {"50%": 60, "90%": 251}, "percent_of_heat_by_frequency_cm-1": {"0 to 50": 44, "50 to 100": 24, "100 to 150": 11, "150 to 200": 5, "200 to 250": 5, "250 to 300": 2, "300 to 350": 1, "350 to 400": 1, "400 to 450": 1, "over 450": 4}, "percent_of_heat_by_branch": {"1": 18, "2": 23, "3": 10, "4": 6, "5": 4, "6": 4, "7 to 48": 35}, "modes_that_carry_the_most_heat": [{"branch": 2, "at": "q = (0, 0, 1/7)", "equivalent_wavevectors": 2, "frequency_cm-1": 23, "speed_km_per_s": 3.7, "lifetime_ps": 47, "percent_of_heat": 5.2}, {"branch": 2, "at": "q = (1/7, 0, −1/7)", "equivalent_wavevectors": 2, "frequency_cm-1": 24, "speed_km_per_s": 3.9, "lifetime_ps": 19, "percent_of_heat": 2.5}, {"branch": 2, "at": "q = (0, 1/5, 0)", "equivalent_wavevectors": 2, "frequency_cm-1": 19, "speed_km_per_s": 2.5, "lifetime_ps": 42, "percent_of_heat": 2.4}, {"branch": 1, "at": "q = (0, 1/5, 1/7)", "equivalent_wavevectors": 4, "frequency_cm-1": 27, "speed_km_per_s": 2.7, "lifetime_ps": 21, "percent_of_heat": 2.3}, {"branch": 2, "at": "q = (1/7, 0, 0)", "equivalent_wavevectors": 2, "frequency_cm-1": 20, "speed_km_per_s": 2.6, "lifetime_ps": 37, "percent_of_heat": 2.2}, {"branch": 2, "at": "q = (0, 1/5, 1/7)", "equivalent_wavevectors": 4, "frequency_cm-1": 32, "speed_km_per_s": 2.8, "lifetime_ps": 18, "percent_of_heat": 2.2}, {"branch": 2, "at": "q = (1/7, 1/5, −1/7)", "equivalent_wavevectors": 4, "frequency_cm-1": 32, "speed_km_per_s": 2.9, "lifetime_ps": 14, "percent_of_heat": 1.7}, {"branch": 1, "at": "q = (0, 0, 1/7)", "equivalent_wavevectors": 2, "frequency_cm-1": 14, "speed_km_per_s": 2.4, "lifetime_ps": 35, "percent_of_heat": 1.7}], "heat_capacity_weighted_anharmonic_linewidth_percent_of_frequency": 3.5, "cubic_forces_at_classical_thermal_displacements_percent_of_harmonic": 16, "four_phonon_percent_of_heat_carrying_phonons_scattering": 19, "tunnelling_percent_of_conductivity": 19}, "structure": {"cell": {"a": 6.998, "b": 9.05, "c": 7.32, "beta": 114.95}, "sites": [["Ag", "4e", 0, 0.3321, 0.25], ["Sn", "4a", 0, 0, 0], ["As", "4e", 0, 0.6819, 0.25], ["O", "4e", 0, 0.0788, 0.25], ["O", "8f", 0.1032, 0.2114, 0.6235], ["O", "8f", 0.1838, 0.4315, 0.9159]], "relaxed_in": "r²SCAN", "starting_structure": "a calculated one from the Alexandria database"}, "ground_state": {"method": "r²SCAN", "program": "dft", "energy_above_hull_meV_per_atom": 2, "magnetic_order": "none"}, "notes_on_the_results": {"notes": ["The direction of the lowest principal value lies along b.", "The conductivity would be 30% higher without four-phonon scattering, and unchanged in the relaxation-time approximation.", "Our own correction for the longest sound waves, which phono3py's mesh samples poorly, gives 10% of the conductivity.", "The grains' walls are taken to scatter every phonon. The conductivity in grains includes 0.39 W/(m K) of tunnelling, which was calculated again with the walls' scattering added to the modes' widths. The values by axis within one grain include tunnelling.", "Tunnelling isn't calculated again for the mean values without four-phonon scattering and with one isotope of each element, but is held at 0.39 W/(m K).", "By the fitted force constants, the lowest optical mode at Γ is 45 cm⁻¹, moving the atoms mostly along c, with 92% of its kinetic energy on Ag; and the lowest mode of the waves that double the cell, at q = (1/2, 1/2, 0), is 33 cm⁻¹, moving the atoms mostly along c, with 74% of its kinetic energy on Ag and 13% on Sn. Under 40 cm⁻¹ the fit can be off by tens of cm⁻¹, and can hide a weak instability. A mode can be low because its atoms are heavy, so these shares needn't show which atom is held most loosely.", "A separate calculation of its harmonic spectrum, by frozen waves, found no imaginary mode at its own wavevectors."]}, "run_times": {"this_property": ["Drawing of randomly displaced supercells: 2 s on 4 vCPUs (AMD EPYC).", "r²SCAN single point, 88 runs: from 8 s (48 atoms, 12 k-points) to 31 s (80 atoms, 12 k-points) on 16 vCPUs (AMD EPYC), summing to 23 min.", "r²SCAN single point, 2 runs (48 atoms, 9 k-points): 18 to 19 s each on 4 vCPUs (Intel Xeon).", "r²SCAN DFPT permittivity and Born charges with their ground state (16 atoms, 120 k-points, further k-points of its own for the field's response): 76 s on 16 vCPUs (AMD EPYC).", "phono3py and FourPhonon, phonon Boltzmann transport with three-phonon scattering and randomly sampled four-phonon processes, after a fit of force constants to given forces (16 atoms, 490 three-phonon q-points): 7.5 min on 16 vCPUs (AMD EPYC).", "Together these used 8.5 vCPU-hours."]}}